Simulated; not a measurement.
{"formula": "ZnSe", "space_group": "F-43m", "property": "a dopant's or impurity's charge states, levels and formation energy", "of": {"defect": "interstitial Cu"}, "series": ["Guests between the atoms in ZnSe (F-43m)", "Cu between the atoms in different crystals"], "results": {"r²SCAN": {"method": {"name": "r²SCAN supercell at one k-point, searched from several starting structures in PBEsol, corrected for its size, and set against HSE06's band edges, with the energies of the states that are stable or nearly so from a larger supercell of 128 atoms", "program": "VASP 6.6.1 for the supercells and the alignment of the band edges, and our DFT code for the host's permittivities, gap in HSE06 and competing phases, with our own scripts for the search, the relaxations and the size correction", "known_error": "As it's run here, against 10 measured levels of interstitials (all in Si or Ge), this method was 0.08 eV off on average, or 7% of the gap (18% at worst), where guessing mid-gap is 27% off. Any that it didn't find in the gap (2) count as at its edge. That passed our mark. The tests of the method as it's run here weren't blind: the calculation, and our rules for which values count, were refined after results on those cases had been seen, though nothing was fitted to them. Formation energies were checked only for 8 interstitial 3d metals in Si, and were 0.43 eV (16%) from measured ones on average, and mostly too low.", "formation_energies": "They are VASP's, all shifted by under 0.01 eV, which is our DFT code's difference from it on single points at a charge of +1, each with its own elements. That is because VASP's PAW files here are lighter."}, "values": {"host_band_gap_in_HSE06_eV": 2.42, "stable_charges": [1, 0], "transition_levels": [{"charges": "+1/0", "rests_on": "a hydrogen-like model with r²SCAN's band mass", "above_valence_band_eV": 2.4, "below_conduction_band_eV": 0.02, "kind": "shallow donor"}], "formation_energy_with_fermi_level_at_valence_band_top_eV": {"+1": 0.12, "0": 2.52, "-1": 5.59}, "formation_energy_with_fermi_level_in_mid_gap_eV": 1.33, "growth_for_these_energies": {"favours_the_defect": "most", "chemical_potentials_from_elements_at_0_K_eV": {"Cu": 0.0}, "in_equilibrium_with": ["elemental Cu"]}}, "bader_charges": {"method": "Bader's partition of r²SCAN's density in our DFT code, on VASP's structures and spins, in units of e. They are usually much smaller than formal charges.", "by_the_cell's_charge": {"+1": {"guest": 0.4, "nearest_neighbours": [{"element": "Zn", "count": 6, "mean_charge": 0.84, "in_the_perfect_crystal": 0.84}, {"element": "Se", "count": 4, "mean_charge": -0.84, "in_the_perfect_crystal": -0.84}]}}}, "second_code": {"method": "Our DFT code repeated the stable states in r²SCAN as single points on VASP's structures and spins, with its own PAW files and its own energies of the elements. It then searched each for a lower electronic state, with the spin free and the atoms held. The structures, the band edges, any change in a larger supercell and any hydrogen-like estimate are taken from the first calculation, so those aren't checked.", "formation_energy_from_the_elements_in_mid_gap": {"VASP_eV": 1.34, "dft_eV": 1.33, "difference_as_percent": -0.1}, "search_by_charge": {"+1": "It found no state more than 0.05 eV lower."}}}, "HSE06": {"method": {"name": "HSE06 supercell at one k-point, with the atoms relaxed from where r²SCAN left them after a search in PBEsol, and corrected for its size, with r²SCAN's changes of energy in a larger supercell of 128 atoms", "program": "Our DFT code, after the semilocal runs in VASP 6.6.1, with our own scripts for the search, the relaxations and the size correction", "known_error": "As it's run here, against 9 measured levels of interstitials (all in Si or Ge), this method was 0.13 eV off on average, or 12% of the gap (28% at worst), where guessing mid-gap is 26% off. Any that it didn't find in the gap (2) count as at its edge. That missed our pass mark, since it lacked over a fifth of the levels. It gave no value for 1 more. The tests of the method as it's run here weren't blind: the calculation, and our rules for which values count, were refined after results on those cases had been seen, though nothing was fitted to them."}, "values": {"host_band_gap_eV": 2.42, "stable_charges": [1, 0], "transition_levels": [{"charges": "+1/0", "rests_on": "a hydrogen-like model with r²SCAN's band mass", "above_valence_band_eV": 2.4, "below_conduction_band_eV": 0.02, "kind": "shallow donor"}]}, "second_code": {"method": "For a random sample, VASP repeated this study in HSE06 with its own PAW files, from the same structures of r²SCAN's, which it relaxed. It shares the host's gap, the step from the supercell's k-point to the valence-band top, the permittivity and r²SCAN's changes in a larger supercell. It tried only the spins that r²SCAN had, and made no search for a lower state.", "formation_energy_from_the_elements_in_mid_gap": {"dft_eV": 1.02, "VASP_eV": 1.01, "difference_as_percent": -0.9}, "result": "Neither code has a settled deep level."}}, "DD-RSH-CAM": {"method": {"name": "DD-RSH-CAM supercell at one k-point, with the atoms relaxed from where r²SCAN left them after a search in PBEsol, and corrected for its size, with r²SCAN's changes of energy in a larger supercell of 128 atoms", "program": "Our DFT code, after the semilocal runs in VASP 6.6.1, with our own scripts for the search, the relaxations and the size correction", "known_error": "As it's run here, against 9 measured levels of interstitials (all in Si or Ge), this method was 0.23 eV off on average, or 20% of the gap (54% at worst), and mostly too high, where guessing mid-gap is 26% off. Any that it didn't find in the gap (2) count as at its edge. That missed our pass mark, since it lacked over a fifth of the levels. It gave no value for 1 more. The tests of the method as it's run here weren't blind: the calculation, and our rules for which values count, were refined after results on those cases had been seen, though nothing was fitted to them."}, "values": {"host_band_gap_eV": 3.08, "stable_charges": [1, 0], "transition_levels": [{"charges": "+1/0", "rests_on": "a hydrogen-like model with r²SCAN's band mass", "above_valence_band_eV": 3.06, "below_conduction_band_eV": 0.02, "kind": "shallow donor"}]}, "second_code": {"method": "For a random sample, VASP repeated this study in DD-RSH-CAM with its own PAW files, from the same structures of r²SCAN's, which it relaxed. It shares the host's gap, the step from the supercell's k-point to the valence-band top, the permittivity and r²SCAN's changes in a larger supercell. It tried only the spins that r²SCAN had, and made no search for a lower state."}}}, "agreement": "The functionals r²SCAN, HSE06 and DD-RSH-CAM agree that this defect can turn positive (a donor level), and that it is stable at a charge of +1 and 0. A level counts here however deep it is, and needn't dope the crystal. The one level that can be compared is (+1/0): r²SCAN, HSE06 and DD-RSH-CAM make it shallow by the same hydrogen-like model, and differ by under 1% of the gap. These results aren't independent: the hybrids start from r²SCAN's structures and spins, or from each other's, and try no other charge, and r²SCAN takes HSE06's band edges.", "formation_energy_from_the_elements_in_mid_gap": {"about": "The guest comes from its element at 0 K, and any atom that it replaces returns to its own, so no compound limits their chemical potentials. The Fermi level is in the middle of HSE06's gap, and each method has its own lowest charge there. The elements have r²SCAN's structures and magnetic orders in each method, but for weak moments and moves worth under 0.05 eV, and any change that r²SCAN found in a larger supercell is added in each. Unless it's noted otherwise, the r²SCAN and rev-vdW-DF2 values are VASP's, shifted by our DFT code's difference from it on single points in r²SCAN. The HSE06 value comes from the same code and supercells as its levels, with no dispersion forces. The rev-vdW-DF2 value comes from single points in VASP on r²SCAN's structures and spins, at each charge within 0.5 eV of the lowest in r²SCAN. HSE06's and rev-vdW-DF2's formation energies haven't been checked against measurements.", "r²SCAN": {"program": "VASP, shifted towards our DFT code", "charge": 1, "energy_eV": 1.33}, "HSE06": {"program": "our DFT code", "charge": 1, "energy_eV": 1.02, "by_charge_with_fermi_level_at_valence_band_top_eV": {"+1": -0.19}}, "rev-vdW-DF2": {"program": "VASP, shifted towards our DFT code", "charge": 1, "energy_eV": 1.33}, "agreement": {"on_the_sign": "they agree", "spread_eV": 0.31, "spread_as_percent_of_the_mean_size": 25}}, "explaining_quantities": {"about": "These are for the first supercell, and the charges that came out stable, except those whose energy is only an estimate. Each functional relaxes from the last one's structure, and stops once it's predicted to gain under 8 meV more (16 in r²SCAN, after its first step), so distances may be a few hundredths of an Å off its own minimum, or still the last one's. One k-point can split bonds that should be equal, by as much as 6% for a soft centre in a narrow gap, and so a splitting of that size doesn't show a real distortion. A guest's move off its site may be false too. Orbitals are Kohn–Sham ones at the supercell's one k-point, which misses the band edges, and count from that functional's own valence-band top with no correction for the cell's charge, so they aren't transition levels. The nearest atoms needn't all be bonded.", "host_band_edges_on_r²SCAN's_structure_with_the_mean_potentials_aligned": {"r²SCAN": {"valence_band_top_eV": 0.0, "conduction_band_bottom_eV": 1.86}, "HSE06": {"valence_band_top_eV": -0.34, "conduction_band_bottom_eV": 2.08}}, "host_static_permittivity_in_r²SCAN_principal_values": [9.5, 9.5, 9.5], "r²SCAN": {"moments_and_shares": "within VASP's atomic spheres", "by_charge": {"+1": {"no_atom_moved_in_this_functional": true, "nearest_atoms_Å": {"Se": [2.48, 2.48, 2.49, 2.5], "Zn": [2.85, 2.88, 2.89, 2.89, 2.89, 2.93]}, "largest_move_of_a_host_atom_Å": 0.11, "the_cell's_moment_μB": 0, "highest_filled_orbital": {"eV": -0.03, "percent_on_the_guest": 13}, "lowest_empty_orbital": {"eV": 2.74, "percent_on_the_guest": 9}}}}, "HSE06": {"moments_and_shares": "Hirshfeld's and Voronoi's, in our DFT code", "by_charge": {"+1": {"nearest_atoms_Å": {"Se": [2.48, 2.48, 2.5, 2.5], "Zn": [2.86, 2.9, 2.9, 2.9, 2.9, 2.94]}, "largest_move_of_a_host_atom_Å": 0.11, "the_cell's_moment_μB": 0, "highest_filled_orbital": {"eV": -0.1, "percent_on_the_guest": 4}, "lowest_empty_orbital": {"eV": 3.38, "percent_on_the_guest": 8}}}}, "DD-RSH-CAM": {"moments_and_shares": "Hirshfeld's and Voronoi's, in our DFT code", "by_charge": {"+1": {"nearest_atoms_Å": {"Se": [2.48, 2.48, 2.5, 2.5], "Zn": [2.87, 2.9, 2.91, 2.91, 2.91, 2.94]}, "largest_move_of_a_host_atom_Å": 0.1, "the_cell's_moment_μB": 0, "highest_filled_orbital": {"eV": -0.13, "percent_on_the_guest": 2}, "lowest_empty_orbital": {"eV": 4.04, "percent_on_the_guest": 7}}}}}, "structure": {"host": {"relaxed_in": "r²SCAN", "relaxed_by": "our DFT code", "cell": {"a": 5.667}, "sites": [["Zn", "4a", 0, 0, 0], ["Se", "4c", 0.25, 0.25, 0.25]], "starting_structure": "a measured one from the Crystallography Open Database"}, "defect_in_r²SCAN": {"supercell_vectors_Å": [[-8.5, 0.0, 8.5], [0.0, 8.5, 8.5], [-8.5, 8.5, 0.0]], "the_16_nearest_atoms_from_the_guest_by_charge_Å": {"+1": [["Se", 1.44, -1.41, 1.44], ["Se", -1.44, -1.41, -1.44], ["Se", 1.43, 1.46, -1.43], ["Se", -1.43, 1.47, 1.43], ["Zn", -0.01, -2.85, 0.0], ["Zn", 2.88, 0.04, 0.0], ["Zn", 0.0, 0.04, 2.89], ["Zn", -0.01, 0.04, -2.89], ["Zn", -2.89, 0.05, 0.01], ["Zn", 0.0, 2.93, 0.0], ["Se", 1.42, -4.22, -1.43], ["Se", -1.43, -4.22, 1.42], ["Se", 1.42, -1.39, -4.25], ["Se", 4.25, -1.39, -1.42], ["Se", -1.42, -1.39, 4.25], ["Se", -4.25, -1.39, 1.43]]}}}, "notes": {"on all the methods": ["Charges from +3 to −1 were calculated, in a supercell of 54 atoms whose images lie 12.0 Å apart. There, at one mean-value k-point, away from Γ, VASP relaxed 43 defect structures with PBEsol, and then, with r²SCAN, the best at each charge that the defect held. A relaxation stops, often at its first step in the second functional, once it is predicted to gain under 4 meV more in the first or 8 meV in the second (16 after its first step), and that gain is counted. One that runs out of steps may have up to 50 meV left. The size correction (after Kumagai and Oba) uses a static permittivity of 9.5. Of the structures in PBEsol, 24 began from random places, at charges of +1 and 0, and five of these came to no usable end. Where PBEsol left other forms near the best there, the lowest few were relaxed in r²SCAN too. Last, six in PBEsol began from the best structure of a nearby charge. That stage found no clearly lower state that is counted. Since the first supercell's size can decide between close structures, one more of them, at a charge of +1, was relaxed in r²SCAN in a larger one too. No clearly lower state came of that.", "Only its likeliest places and some random ones were calculated, so a lower one may have been missed.", "A guest that takes a host atom's site, and leaves that atom between the others, can count as this defect too, but the search often misses such forms. The values aren't compared with those of the two as separate defects, which may cost less.", "Only the nearest neighbours are listed, so longer bonds may be left out.", "Every value leaves out spin–orbit coupling, which in r²SCAN narrows the host's gap by 0.12 eV (7%).", "The host was relaxed with its symmetry kept. On a coarser k-mesh that both codes took, VASP's gap with the supercell's PAW files differs from our DFT code's in HSE06 by −0.020 eV (−0.8%), and in DD-RSH-CAM by −0.033 eV (−1.1%).", "DD-RSH-CAM's share of exact exchange comes from the electronic permittivity in r²SCAN, and wasn't made self-consistent. Fitted to the screening in the random-phase approximation on r²SCAN's bands, its inverse range is 1.23 Å⁻¹.", "The search can still miss a lower structure. In 91 settled defects of a random sample, twelve further random starting structures at each charge that they held lowered the least energy at some Fermi level by over 0.1 eV in 11, in r²SCAN's first supercell. The median of those falls was 0.4 eV (17% of the gap), and the largest 1.9 eV. Counting unstable charges too, 27 of 424 states fell by over 0.1 eV. This record's values include no such further random structures.", "To scale any error here, 0.1 eV is 4.1% of this crystal's gap in HSE06. The tests and other runs of ours that the methods' notes cite mostly used earlier builds of the programs."], "on r²SCAN": ["Aligned by the mean electrostatic potential, HSE06's valence-band top lies 0.34 eV below r²SCAN's, and its conduction-band bottom 0.22 eV above r²SCAN's, whose gap is 1.86 eV with the supercell's settings. Unless it is said below, a deep level stays put while those edges move, so its depth changes by that edge's shift.", "With r²SCAN, VASP also relaxed the states that are stable or nearly so in a larger supercell, of 128 atoms whose images lie 16.0 Å apart, and corrected them likewise. That changed their energies by −0.02 eV at +1. The results include those changes, while the structures are the first cell's. Any other charge takes the change of the nearest one that was repeated. Counting from the valence-band top, the first cell alone gave (+1/0) shallow, about 0.021 eV from the conduction-band bottom by a hydrogen-like model.", "The level (+1/0) is shallow: no deeper state of its electron was found by a search that began in PBEsol, and a hydrogen-like model with a calculated band mass of 0.14 free-electron masses binds it by roughly 0.021 eV. No negative state was found to be stable in the gap (though the crossing (+1/−1) lies only 0.31 eV inside the conduction band).", "At a charge of +1, it has 4 Se at 2.49 Å and 6 Zn at 2.85 to 2.93 Å.", "At a charge of −1 it or the atoms near it can rearrange, but the best such structure that was found misses being stable by 0.64 eV where it comes nearest: it has 4 Zn at 2.34 to 2.45 Å and 3 Se at 2.40 to 2.71 Å, and one Zn atom has moved 1.2 Å towards it.", "Where Cu has a partly filled d or f shell, its levels are less sure, since r²SCAN misplaces such a shell.", "HSE06 often makes so wide a gap too narrow, by a few tenths of an eV or, in the widest, by over 2 eV, so levels may lie further from one edge or both than is given, and one just inside the true gap may be missed. The edges' error also passes into the formation energies of charged states, and of those with a shallow or localised carrier.", "The chemical potentials rest on energies at 0 K in r²SCAN, by our DFT code, of the elements, the host and any competing phases, each relaxed within its symmetry and searched for lower magnetic states in small cells. Those phases were picked from lists of known and predicted crystals by earlier calculations and learned potentials' estimates, so one may have been missed. Unmeasured cells that seem to be only the host with a little of the guest weren't counted."], "on HSE06": ["Our DFT code then relaxed the perfect cell and four of the defect's structures in HSE06, on the same lattice. The perfect cell's atoms hardly moved. The valence-band top is the perfect cell's highest level, moved by HSE06's step from its k-point to the true top, and the gap of 2.4 eV is HSE06's by our DFT code.", "At each structure's end our DFT code searched for a lower electronic state, with the net spin free. The atoms were held in that search, so it can miss a state that is lower only once they have moved. For the states that count it found none more than 0.03 eV lower.", "With r²SCAN, VASP also relaxed the states that are stable or nearly so in a larger supercell, of 128 atoms whose images lie 16.0 Å apart, and corrected them likewise. That changed their energies by −0.02 eV at +1. HSE06 wasn't run in that cell, and its energies at those charges are given the same changes. Any other charge takes the change of the nearest one that was repeated.", "As the Fermi level rises through the gap, the defect's charge goes from +1 to 0. (+1/0) is shallow: no deeper state of its electron was found, and a hydrogen-like model with a calculated band mass of 0.14 free-electron masses binds it by roughly 0.021 eV. No negative state was found to be stable in the gap.", "Counting from the valence-band top, the study from r²SCAN's energies, in the same gap, has (+1/0) shallow, about 0.021 eV from the conduction-band bottom by a hydrogen-like model.", "At a charge of +1, it has 4 Se at 2.49 Å and 6 Zn at 2.86 to 2.94 Å.", "The defect's own relaxation in HSE06 gained 0.01 eV at +1, 0.01 eV at 0 and 0.01 eV at −1.", "Where Cu has a partly filled d or f shell, its levels are less sure, since its starting structures and spins come from semilocal functionals, and a hybrid too can misplace such a shell.", "These further numbers aren't settled. Another state at a charge of 0 isn't counted, since a carrier has a wide orbital, which in so small a cell gains too much by exchange with itself. If it is counted, then by HSE06's own states, at +1, 0 and −1, (+1/0) lies 0.65 eV inside the conduction band. The energy of so spread an electron depends on the cell. At its one k-point, the perfect crystal's lowest empty level lies 1.12 eV above the conduction-band bottom, and the electron gains up to 0.11 eV by exchange with itself.", "A shallow level's depth isn't the hybrid's own, since the model takes the mass and permittivity that the study in r²SCAN used. HSE06 often makes so wide a gap too narrow, by a few tenths of an eV or, in the widest, by over 2 eV, so levels may lie further from one edge or both than is given, and one just inside the true gap may be missed."], "on DD-RSH-CAM": ["Our DFT code then relaxed the perfect cell and four of the defect's structures in DD-RSH-CAM, on the same lattice. The perfect cell's atoms hardly moved. The valence-band top is the perfect cell's highest level, moved by DD-RSH-CAM's step from its k-point to the true top, and the gap of 3.1 eV is DD-RSH-CAM's by our DFT code. DD-RSH-CAM's share of exact exchange falls from 100% at short range to 16% at long range, which is the inverse of the crystal's electronic permittivity, and is half way between at 0.4 Å.", "At each structure's end our DFT code searched for a lower electronic state, with the net spin free. The atoms were held in that search, so it can miss a state that is lower only once they have moved. For the states that count it found none more than 0.03 eV lower.", "With r²SCAN, VASP also relaxed the states that are stable or nearly so in a larger supercell, of 128 atoms whose images lie 16.0 Å apart, and corrected them likewise. That changed their energies by −0.02 eV at +1. DD-RSH-CAM wasn't run in that cell, and its energies at those charges are given the same changes. Any other charge takes the change of the nearest one that was repeated.", "As the Fermi level rises through the gap, the defect's charge goes from +1 to 0. (+1/0) is shallow: no deeper state of its electron was found, and a hydrogen-like model with a calculated band mass of 0.14 free-electron masses binds it by roughly 0.021 eV. No negative state was found to be stable in the gap (though the crossing (+1/−1) lies only 0.43 eV inside the conduction band).", "Counting from the valence-band top, the study from r²SCAN's energies, in HSE06's gap of 2.4 eV, has (+1/0) shallow, about 0.021 eV from the conduction-band bottom by a hydrogen-like model.", "At a charge of +1, it has 4 Se at 2.49 Å and 6 Zn at 2.87 to 2.94 Å.", "The defect's own relaxation in DD-RSH-CAM gained 0.01 eV at +1, 0.02 eV at 0 and 0.03 eV at −1.", "Where Cu has a partly filled d or f shell, its levels are less sure, since its starting structures and spins come from semilocal functionals, and a hybrid too can misplace such a shell.", "These further numbers aren't settled. Another state at a charge of 0 isn't counted, since a carrier has a wide orbital, which in so small a cell gains too much by exchange with itself. If it is counted, then by DD-RSH-CAM's own states, at +1, 0 and −1, (+1/0) lies 0.49 eV inside the conduction band. The energy of so spread an electron depends on the cell. At its one k-point, the perfect crystal's lowest empty level lies 1.11 eV above the conduction-band bottom, and the electron gains up to 0.26 eV by exchange with itself.", "A shallow level's depth isn't the hybrid's own, since the model takes the mass and permittivity that the study in r²SCAN used."]}, "run_times": ["HSE06 single point, with a search for lower states, in our DFT code (54 atoms): 14 s on one H200.", "HSE06 relaxation, with a search for lower states, in our DFT code, 5 runs (54 to 55 atoms): 12 to 22 s each on one H200.", "HSE06 band edges of the host in our DFT code (2 atoms): 6 s on 16 vCPUs (AMD EPYC).", "DD-RSH-CAM single point, with a search for lower states, in our DFT code (54 atoms): 23 s on one H100.", "DD-RSH-CAM relaxation, with a search for lower states, in our DFT code (54 atoms): 20 s on one H100.", "DD-RSH-CAM band edges of the host in our DFT code (2 atoms): 9 s on 16 vCPUs (AMD EPYC).", "DD-RSH-CAM relaxation, with a search for lower states, in our DFT code, 4 runs (55 atoms): 22 to 42 s each on one H200.", "HSE06 single point of a reference in our DFT code (1 atoms): 14 s on 8 vCPUs (AMD EPYC).", "r²SCAN single point, with a search for lower states, in our DFT code, 2 runs (54 to 55 atoms): 35 to 43 s each on 8 vCPUs (AMD EPYC).", "r²SCAN single point of a reference in our DFT code (1 atoms): 4 s on 8 vCPUs (AMD EPYC)."]}